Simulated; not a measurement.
{"formula": "ScFeSi", "space_group": "Pnma", "property": "surface energy and work function", "of": {"face": "(1 0 0)", "termination": "Sc, with Fe at 1.08 Å beneath it as cut"}, "method": {"name": "r²SCAN on a slab", "program": "dft", "known_error": "In our r²SCAN tests on four faces of Fe and Ni, work functions were 0.25 to 1.0 eV too low, and Fe's mean surface energy matched measurement; other magnets' are untested."}, "notes": ["The slab was started in the crystal's magnetic order, and no other was tried at the face.", "The surface stress is rough: in our test on one face of a metal, it went from 0.8 to 1.9 N/m with the mesh and the thickness.", "The moments are sizes, for each element's outermost atoms, however deep those lie. Each is within a sphere whose radius is about 0.4 of its atom's shortest bond, so a change in that bond at the face changes the value by that alone.", "The cut isn't flat, but goes round some atoms.", "The cut breaks 21.5 Sc–Fe (2.98 to 3.02 Å), 21.5 Sc–Si (2.71 to 2.78 Å), 14.3 Sc–Sc (3.29 to 3.50 Å), 7.2 Fe–Fe (2.69 Å) and 7.2 Fe–Si (2.46 Å) bonds per nm², for the two new faces together.", "The slab is bare and stoichiometric. A learned potential (PET-OMat) chose its cut and starting positions, from which r²SCAN relaxed it. A reconstruction may have been missed, and no other thickness was tried.", "The remaining notes are on the crystal's structure and ground state.", "r²SCAN can give a metal moments that are too large, or that the real one lacks, and can choose the wrong order."], "caution": "The crystal's structure or ground state is in some doubt; see the notes after the results.", "values": {"surface_energy_J_per_m2": 2.36, "work_function_eV": 2.84, "tensile_surface_stress_averaged_over_directions_N_per_m": 1.2, "outer_atoms_move_out_from_slab_middle_A": {"Sc": -0.23}, "moment_within_spheres_of_topmost_atoms_μB": {"Fe": 2.1}, "their_moment_within_spheres_in_the_crystal_μB": {"Fe": 2.43}}, "structure": {"cell": {"a": 6.605, "b": 3.663, "c": 7.626}, "sites": [["Sc", "4c", -0.0315, 0.25, 0.177], ["Fe", "4c", 0.3676, 0.25, 0.9407], ["Si", "4c", 0.2305, 0.25, 0.6248]], "relaxed_in": "r²SCAN", "starting_structure": "a calculated one from the Materials Project", "slab": {"atoms": 48, "thickness_A": 13.2, "surface_cell": {"a": 3.66, "b": 15.25, "gamma": 90.0}}}, "ground_state": {"method": "r²SCAN", "program": "dft", "energy_above_hull_meV_per_atom": 0, "magnetic_order": "antiferromagnetic"}, "notes_on_the_results": {"notes": ["The remaining notes are on the crystal's structure and ground state.", "The crystal's relaxation moved far from the starting structure.", "In its magnetic order, a distortion shifts atoms by up to 0.02 Å, which is averaged out in the structure that is given."]}, "run_times": {"this_property": ["The learned potential PET-OMat, first guess at the structure, which DFT may not use (24 atoms): 8 s on 4 vCPUs (Intel Xeon).", "The learned potential PET-OMat, screening and relaxations of candidate slabs, 4 runs: from 77 s (at most 135 atoms, 3 faces) to 2.9 min (at most 96 atoms, 9 faces) on 16 vCPUs, summing to 7.2 min.", "r²SCAN relaxation in a fixed cell, 4 runs (48 atoms, spin-polarised, cell with vacuum): from 2.2 min (30 k-points, 7 steps) to 5.5 min (40 k-points, 5 steps) on 16 vCPUs (AMD EPYC), summing to 16 min.", "r²SCAN single point, 7 runs (spin-polarised): from 71 s (24 atoms, 600 k-points) to 4.9 min (48 atoms, 90 k-points, cell with vacuum) on 16 vCPUs (AMD EPYC), summing to 18 min.", "Together these used 11 vCPU-hours.", "These runs were for 4 cuts of its faces together."]}}